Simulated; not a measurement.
{"formula": "CsCu2TcI8", "space_group": "C2/m", "property": "orbital make-up of the electronic states", "method": {"name": "r²SCAN+U+rVV10 (U = 3 eV on Cu), with Löwdin's projections of the states", "program": "our DFT code", "known_error": "In our tests on eleven compounds of Cr to Ni, VASP's U, which acts on other orbitals than our DFT code's, gave the d states 1 to 9 points more of the valence edge, in one made the lowest empty state another band's, and moved the d states' centre up by up to 0.4 eV and the anion's p down by up to 0.6 in the five where those were compared, while another choice of orbitals often changes a share by 10 to 60% of itself."}, "notes": ["Our DFT code projects the states on free atoms' orbitals, made orthogonal by Löwdin's method, and our own script averages over energy, so counts and shares are approximate.", "A shell's centre is the mean energy of the middle 80% of its filled states, over all its element's atoms, and its marks are the means around their 10% and 90% points. Its count includes its share of the bonds, so a formally empty shell has one too.", "Energies are from the valence-band top, and states are counted down to −12 eV, or −17 for Cs 5p and I 5p. A shell may have gaps between its marks, so its centre is a mean and needn't be a level. Weight in a distant band can pull a mark far out, and the centre too.", "The U lowers the filled states of the shell that it acts on and raises the empty ones, so these figures depend on its size.", "The shares of the highest filled and the lowest empty state are means over any states that are degenerate with them. Those within 0.3 eV can differ, since a flatter band nearby can outweigh that state.", "The rest of the states lies in shells that aren't named, such as most elements' outer s, or in no orbital, as between the atoms. Most metals' empty p shells aren't projected on, so their neighbours' counts and shares take in part of that weight.", "The empty d shell of Cs isn't projected on, so the other atoms' shares take in part of that weight.", "These states are calculated without spin–orbit coupling, which would split Cs 5p and I 5p, and could mix or swap the make-up of the band edges.", "The remaining notes are on the crystal's structure and ground state.", "With spin–orbit coupling a gap in r²SCAN+U+rVV10 is usually too narrow, so it needn't be nearer the real one than the gap without.", "r²SCAN+U+rVV10 can choose the wrong magnetic order, or give one to a crystal that really has none."], "caution": "The crystal's structure or ground state is in some doubt; see the notes after the results.", "structure": {"cell": {"a": 11.522, "b": 7.762, "c": 10.226, "beta": 106.85}, "sites": [["Cs", "2a", 0, 0, 0], ["Cu", "4i", 0.4038, 0, 0.6911], ["Tc", "2c", 0, 0, 0.5], ["I", "4i", 0.2278, 0, 0.4734], ["I", "4i", 0.3528, 0, 0.9182], ["I", "8j", 0.0614, 0.2476, 0.699]], "relaxed_in": "r²SCAN+U+rVV10 (U = 3 eV on Cu)", "starting_structure": "a calculated one from the Alexandria database"}, "values": {"filled_shells": {"Cs 5p": {"electrons_per_atom": 6.0, "centre_eV": -8.27, "lower_mark_eV": -8.3, "upper_mark_eV": -8.2}, "Cu 3d": {"electrons_per_atom": 9.8, "centre_eV": -2.49, "lower_mark_eV": -3.6, "upper_mark_eV": -1.0}, "Tc 4d": {"electrons_per_atom": 5.6, "centre_eV": -3.07, "lower_mark_eV": -4.5, "upper_mark_eV": -1.0}, "I 5p": {"electrons_per_atom": 5.3, "centre_eV": -2.42, "lower_mark_eV": -4.4, "upper_mark_eV": -0.7}}, "shares_within_0.3_eV_of_the_valence_band_top_percent": {"I 5p": 86, "Cu 3d": 9, "Tc 4d": 4, "the rest": 1}, "shares_within_0.3_eV_of_the_conduction_band_bottom_percent": {"I 5p": 87, "Tc 4d": 6, "Cu 3d": 4, "the rest": 3}, "shares_of_the_highest_filled_state_percent": {"I 5p": 86, "Tc 4d": 7, "Cu 3d": 6}, "shares_of_the_lowest_empty_state_percent": {"I 5p": 71, "Tc 4d": 21, "Cu 3d": 2, "the rest": 6}}, "ground_state": {"method": "r²SCAN+U+rVV10", "program": "our DFT code", "energy_above_hull_meV_per_atom": 68, "magnetic_order": "antiferromagnetic"}, "notes_on_the_results": {"notes": ["The highest energy at which Cs 5p holds most of the states is −8.18 eV, and the next band begins 2.85 eV above that.", "The remaining notes are on the crystal's structure and ground state.", "The crystal has moments on Tc, which has no U, and in our tests on such compounds so narrow a gap in r²SCAN+U+rVV10 was typically a seventh of HSE06's."]}, "run_times": {"this_property": ["Our DFT code, r²SCAN+U+rVV10 single point with density of states (24 atoms, 36 k-points, 210-point k-mesh for the density of states, spin-polarised): 5.0 min on 16 vCPUs (Intel Xeon)."]}}